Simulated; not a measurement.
{"material": "amorphous SiO₂/largely crystalline HfO₂ with an oxide layer of 75% Pb and 25% Cs", "family": "dipole layers between amorphous silica and largely crystalline hafnia", "design": {"dopant": "Cs", "codopant": "Pb", "share": 75}, "added_cations_1e14_per_cm2": {"Cs": 1.81, "Pb": 5.44}, "method": "Learned potentials made this structure. NEP89 quenched the two films, and PET-MAD relaxed them, and then, with every mass set to 25 u, melted the middle of the stack at 5000 K, held it at 3200 K for 4.5 ps, cooled it to 1400 K in 9 ps and then to 100 K, and relaxed it. r²SCAN at 500 eV (PAW, Γ point, dipole correction) then relaxed it for up to 12 steps, towards 0.12 eV/Å. Atoms tagged 0 stayed where the potentials put them, and those tagged 2 moved as one body. The undoped stacks' and crystalline oxides' values were calculated beforehand in the DFT code, with the same PAW files. A threshold shift is the vacuum step of a blank, which is the same stack with a layer of HfO₂, less this stack's.", "check_against_measurements": "This method missed its check: for six elements, differences between mean shifts were 0.32 V off, where 0.25 was allowed and predicting no change gives 0.44. That supports a large change's direction, and not its size. The other quantities are unchecked. No measured shift was compared for Cs. No measured shift was compared for Pb.", "limits": "There is no silicon channel, gate metal or fixed charge, and the layer was put at the interface by hand. The potentials have no explicit long-range electrostatics. PET-MAD's energies favour large dipoles more than r²SCAN's do, so it probably exaggerates differences between layers. The slab's free faces can set its gap. The melt's height is fixed by an assumed volume for each oxide, which the added thickness mostly repeats.", "note": "This is one small glass. Its step scatters from glass to glass by 0.6 to 1.2 V, depending on the layer, so only the mean of many is a prediction. A state's shares are as the DFT code divides it among the atoms, and another division would give other shares.", "zero_of_the_shifts": "The blank only adds HfO₂ to HfO₂, which should shift nothing, yet its vacuum step lies 0.26 ± 0.05 V from that of the stack with no layer, for an unknown cause. So the zero of these shifts is unsure by about that much, and those from the blank were mostly more negative than the measured ones.", "threshold_shift_of_all_cells_V": {"mean": -1.32, "standard_error": 0.08, "cells": 127, "mean_from_the_stack_with_no_layer": -1.052}, "r2SCAN": {"vacuum_step_hafnia_less_silica_eV": -0.439, "slab_gap_eV": 3.613, "highest_filled_state_shares": {"O": 0.74, "Si": 0.0, "Hf": 0.06, "Pb": 0.2, "Cs": 0.01}, "lowest_empty_state_shares": {"O": 0.37, "Si": 0.01, "Hf": 0.03, "Pb": 0.58, "Cs": 0.01}, "threshold_shift_V": -1.402, "largest_force_left_eV_per_angstrom": 0.116, "dopants": {"Cs": {"effective_coordination_number": 6.03, "oxygen_bond_angstrom": 3.242, "share_of_its_oxygens_on_Si": 0.42, "share_of_its_oxygens_on_Hf": 0.58}, "Pb": {"effective_coordination_number": 3.57, "oxygen_bond_angstrom": 2.346, "share_of_its_oxygens_on_Si": 0.25, "share_of_its_oxygens_on_Hf": 0.75}}, "Si_O_Si_bridges": 47, "oxygens_on_one_Si": 3, "O_O_bonds": 0}, "structure_from_the_learned_potentials": {"cell_angstrom": [10.5, 10.5, 30.0], "elements": "O Si O Si O O Si Si O Si O Si O O O O Si O O O O Si Si O O O Si O O O O O Si O O O O Si O O O O Si O O Si Si Si O O O Si O O Si O O O O O O Si Si O O O O O Si Si Si Si O Hf O O Hf O O O Hf Hf O O O Hf O Hf O Hf O O Hf O O O O Hf O O O O O Hf Hf O O Hf Hf O O Hf Hf O Hf O O Hf O O O O O O O O Hf O Hf O Hf O O O O O O Hf O O O Hf Hf Hf Pb O O Pb Pb O O Cs Pb O O Pb Pb Cs O", "tags": "001110000111110001010111100110010101011101101011111100110110000000000011112222222112121111212222121111112121222222222121111222211122121211112111111111111111111", "positions_angstrom": [[10.264, 2.8, 5.431], [2.263, 7.018, 6.975], [4.584, 5.872, 12.621], [7.378, 0.944, 12.01], [4.203, 7.202, 10.49], [3.798, 2.827, 8.22], [10.419, 5.594, 7.47], [8.931, 3.667, 5.939], [3.517, 6.931, 5.972], [5.43, 7.273, 13.127], [5.5, 1.975, 9.826], [4.143, 2.838, 9.768], [7.585, 4.989, 12.297], [4.784, 10.064, 10.684], [2.628, 7.058, 8.556], [5.298, 7.05, 7.796], [6.586, 6.3, 8.388], [8.966, 0.788, 12.317], [7.691, 7.498, 8.453], [8.856, 6.659, 10.668], [1.378, 5.684, 6.792], [10.104, 1.772, 11.476], [4.741, 10.097, 12.313], [9.464, 2.355, 9.983], [0.428, 0.419, 10.841], [4.754, 1.205, 6.279], [3.985, 2.627, 6.616], [7.262, 0.377, 10.476], [1.084, 2.081, 12.351], [5.816, 10.239, 8.249], [1.142, 0.468, 6.061], [5.772, 6.991, 14.642], [9.658, 3.0, 8.501], [3.505, 0.592, 12.727], [2.437, 2.69, 6.067], [3.237, 3.26, 12.888], [10.167, 6.987, 8.247], [7.417, 6.17, 11.248], [4.336, 4.334, 10.376], [6.23, 0.091, 12.832], [7.506, 3.908, 5.153], [1.628, 8.545, 10.584], [5.828, 0.385, 9.734], [3.308, 9.922, 7.371], [8.174, 3.748, 14.545], [5.055, 7.336, 6.209], [0.545, 9.64, 9.94], [9.071, 7.535, 9.298], [6.534, 5.764, 9.933], [7.025, 2.487, 12.403], [9.576, 8.948, 9.848], [3.933, 5.693, 11.125], [1.452, 8.335, 6.467], [1.031, 9.946, 8.467], [2.598, 7.348, 10.116], [2.986, 2.057, 10.567], [5.306, 8.948, 5.985], [2.29, 5.944, 10.986], [6.707, 7.378, 12.092], [5.923, 6.235, 5.343], [10.247, 4.506, 8.653], [1.723, 9.815, 7.046], [6.281, 4.722, 5.914], [6.855, 5.044, 7.404], [4.933, 3.802, 5.986], [8.547, 2.899, 7.322], [9.44, 5.187, 6.249], [0.447, 2.175, 7.916], [0.943, 2.064, 6.346], [4.836, 10.209, 6.943], [2.706, 1.918, 12.164], [8.119, 3.592, 12.955], [0.351, 3.589, 15.025], [9.214, 6.581, 20.732], [0.607, 6.429, 24.783], [0.602, 8.871, 24.845], [9.357, 2.483, 24.422], [2.353, 6.478, 22.825], [4.103, 6.428, 24.782], [2.354, 1.231, 22.841], [2.353, 7.724, 24.414], [3.822, 4.097, 19.506], [2.416, 1.748, 15.944], [9.353, 9.203, 23.032], [4.178, 5.177, 21.238], [5.856, 2.483, 24.422], [4.023, 10.472, 21.23], [5.817, 0.829, 20.625], [7.889, 3.574, 17.454], [0.592, 4.402, 19.225], [5.851, 6.482, 22.824], [0.495, 5.482, 17.223], [0.606, 5.065, 23.307], [2.354, 3.949, 23.025], [7.605, 8.871, 24.847], [0.604, 3.627, 24.841], [7.7, 10.384, 21.204], [9.354, 7.727, 24.415], [9.195, 0.234, 18.979], [0.382, 8.557, 16.59], [7.422, 7.685, 20.485], [3.666, 3.556, 17.552], [2.016, 3.079, 20.069], [7.728, 3.917, 19.391], [4.104, 10.317, 23.323], [0.614, 0.41, 21.122], [9.357, 6.479, 22.828], [9.86, 7.214, 17.477], [7.605, 10.319, 23.325], [5.856, 3.953, 23.028], [7.606, 1.185, 24.8], [2.355, 2.48, 24.423], [0.604, 10.317, 23.324], [9.358, 3.949, 23.023], [7.608, 5.065, 23.304], [0.608, 1.184, 24.799], [4.102, 8.869, 24.843], [9.26, 1.265, 20.684], [4.106, 1.183, 24.798], [4.424, 2.156, 19.923], [2.375, 5.483, 19.117], [2.337, 0.45, 18.681], [0.336, 3.073, 17.613], [5.855, 9.207, 23.035], [7.608, 3.628, 24.838], [5.855, 1.235, 22.841], [5.854, 7.725, 24.414], [9.147, 5.471, 19.012], [7.861, 9.23, 19.22], [7.937, 8.144, 17.526], [4.104, 5.065, 23.306], [2.353, 9.204, 23.032], [7.668, 5.193, 21.178], [9.355, 1.23, 22.842], [0.402, 5.447, 21.077], [7.602, 6.43, 24.778], [9.634, 3.102, 20.044], [2.45, 1.152, 20.551], [6.162, 10.23, 19.029], [5.854, 4.873, 19.246], [4.104, 3.626, 24.839], [9.336, 4.192, 16.221], [1.928, 3.592, 16.352], [5.795, 6.388, 20.682], [0.482, 0.447, 17.261], [4.513, 8.621, 12.953], [8.765, 6.126, 16.02], [4.679, 4.082, 14.381], [4.08, 1.258, 17.355], [4.549, 7.54, 19.806], [9.872, 7.977, 19.434], [3.11, 7.508, 16.67], [2.446, 7.361, 20.535], [9.546, 3.242, 12.273], [2.809, 4.908, 15.072], [6.661, 6.435, 16.684], [1.096, 4.491, 13.169], [9.683, 8.608, 13.647], [7.263, 2.246, 20.349]]}, "structure_after_r2SCAN": {"cell_angstrom": [10.5, 10.5, 30.0], "elements": "O Si O Si O O Si Si O Si O Si O O O O Si O O O O Si Si O O O Si O O O O O Si O O O O Si O O O O Si O O Si Si Si O O O Si O O Si O O O O O O Si Si O O O O O Si Si Si Si O Hf O O Hf O O O Hf Hf O O O Hf O Hf O Hf O O Hf O O O O Hf O O O O O Hf Hf O O Hf Hf O O Hf Hf O Hf O O Hf O O O O O O O O Hf O Hf O Hf O O O O O O Hf O O O Hf Hf Hf Pb O O Pb Pb O O Cs Pb O O Pb Pb Cs O", "tags": "001110000111110001010111100110010101011101101011111100110110000000000011112222222112121111212222121111112121222222222121111222211122121211112111111111111111111", "positions_angstrom": [[10.264, 2.8, 5.431], [2.263, 7.018, 6.975], [4.501, 5.826, 12.648], [7.325, 0.876, 11.988], [4.177, 7.144, 10.501], [3.798, 2.827, 8.22], [10.419, 5.594, 7.47], [8.931, 3.667, 5.939], [3.517, 6.931, 5.972], [5.343, 7.228, 13.105], [5.463, 1.933, 9.849], [4.112, 2.806, 9.778], [7.54, 4.944, 12.27], [4.736, 10.011, 10.653], [2.628, 7.058, 8.556], [5.298, 7.05, 7.796], [6.586, 6.3, 8.388], [8.907, 0.73, 12.313], [7.691, 7.498, 8.453], [8.817, 6.644, 10.67], [1.378, 5.684, 6.792], [10.047, 1.736, 11.48], [4.669, 10.042, 12.281], [9.448, 2.346, 9.974], [0.397, 0.403, 10.84], [4.754, 1.205, 6.279], [3.985, 2.627, 6.616], [7.226, 0.295, 10.464], [1.03, 2.087, 12.324], [5.816, 10.239, 8.249], [1.142, 0.468, 6.061], [5.729, 7.035, 14.618], [9.658, 3.0, 8.501], [3.423, 0.52, 12.68], [2.437, 2.69, 6.067], [3.218, 3.184, 12.88], [10.167, 6.987, 8.247], [7.376, 6.13, 11.231], [4.299, 4.296, 10.396], [6.165, 0.024, 12.811], [7.506, 3.908, 5.153], [1.635, 8.54, 10.568], [5.791, 0.348, 9.739], [3.308, 9.922, 7.371], [7.927, 3.617, 14.509], [5.055, 7.336, 6.209], [0.54, 9.627, 9.943], [9.066, 7.523, 9.307], [6.512, 5.729, 9.909], [6.936, 2.42, 12.307], [9.574, 8.935, 9.837], [3.87, 5.645, 11.144], [1.452, 8.335, 6.467], [1.031, 9.946, 8.467], [2.578, 7.318, 10.12], [2.939, 2.022, 10.544], [5.306, 8.948, 5.985], [2.236, 5.912, 10.966], [6.626, 7.321, 12.07], [5.923, 6.235, 5.343], [10.247, 4.506, 8.653], [1.723, 9.815, 7.046], [6.281, 4.722, 5.914], [6.855, 5.044, 7.404], [4.933, 3.802, 5.986], [8.547, 2.899, 7.322], [9.44, 5.187, 6.249], [0.447, 2.175, 7.916], [0.943, 2.064, 6.346], [4.836, 10.209, 6.943], [2.649, 1.874, 12.141], [7.999, 3.517, 12.918], [0.088, 3.631, 14.975], [8.78, 6.45, 20.715], [0.168, 6.307, 24.752], [0.163, 8.749, 24.813], [8.917, 2.361, 24.39], [1.914, 6.356, 22.793], [3.663, 6.306, 24.75], [1.915, 1.109, 22.809], [1.914, 7.602, 24.382], [3.438, 3.928, 19.482], [2.04, 1.576, 15.874], [8.914, 9.081, 23.0], [3.757, 5.026, 21.2], [5.417, 2.361, 24.391], [3.588, 10.326, 21.193], [5.388, 0.689, 20.603], [7.549, 3.47, 17.412], [0.2, 4.269, 19.221], [5.411, 6.36, 22.792], [0.126, 5.389, 17.254], [0.167, 4.944, 23.275], [1.915, 3.827, 22.994], [7.166, 8.749, 24.815], [0.165, 3.506, 24.809], [7.277, 10.245, 21.163], [8.914, 7.605, 24.383], [8.792, 0.111, 18.957], [0.049, 8.398, 16.63], [6.99, 7.537, 20.416], [3.333, 3.342, 17.528], [1.604, 2.933, 20.036], [7.328, 3.78, 19.348], [3.665, 10.195, 23.291], [0.176, 0.282, 21.097], [8.918, 6.357, 22.796], [9.481, 7.086, 17.511], [7.166, 10.197, 23.293], [5.416, 3.831, 22.996], [7.166, 1.064, 24.768], [1.915, 2.359, 24.391], [0.165, 10.196, 23.292], [8.919, 3.827, 22.992], [7.168, 4.943, 23.272], [0.168, 1.062, 24.768], [3.663, 8.747, 24.811], [8.828, 1.143, 20.662], [3.666, 1.061, 24.766], [3.992, 1.985, 19.89], [2.003, 5.311, 19.076], [1.867, 0.317, 18.657], [-0.021, 2.956, 17.54], [5.416, 9.085, 23.004], [7.168, 3.506, 24.806], [5.416, 1.113, 22.809], [5.414, 7.603, 24.382], [8.741, 5.362, 18.99], [7.445, 9.116, 19.202], [7.551, 8.057, 17.482], [3.665, 4.943, 23.274], [1.914, 9.082, 23.0], [7.243, 5.054, 21.136], [8.916, 1.108, 22.81], [-0.019, 5.317, 21.04], [7.163, 6.308, 24.746], [9.22, 2.965, 19.989], [2.012, 1.003, 20.536], [5.744, 10.1, 18.998], [5.446, 4.727, 19.209], [3.664, 3.504, 24.807], [9.034, 4.089, 16.207], [1.624, 3.403, 16.333], [5.376, 6.238, 20.651], [0.035, 0.308, 17.25], [4.423, 8.568, 12.909], [8.417, 6.016, 16.013], [4.516, 3.985, 14.479], [3.663, 1.023, 17.353], [4.131, 7.396, 19.786], [9.45, 7.867, 19.444], [2.753, 7.328, 16.713], [2.03, 7.197, 20.506], [9.451, 3.172, 12.293], [2.583, 4.73, 15.08], [6.327, 6.315, 16.683], [1.009, 4.446, 13.165], [8.914, 8.503, 13.95], [6.836, 2.114, 20.301]]}, "run_times": ["melt and quench of 2 cells with the learned potential PET-MAD, 64 runs (159 atoms): 3,173 to 6,071 s each on 4 vCPUs (AMD EPYC).", "r²SCAN relaxation, 127 runs (159 atoms): 117 to 1,198 s each on 16 vCPUs (AMD EPYC, Intel Xeon).", "HSE06 single point, 4 runs (159 atoms): 474 to 796 s each on 16 vCPUs (AMD EPYC, Intel Xeon)."]}